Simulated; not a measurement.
{"formula": "Fe5Si", "space_group": "Cmmm", "property": "magnetic moments under pressure", "method": {"name": "r²SCAN, from cells of slightly less and more volume with the shape and atoms relaxed, at 0 K", "program": "dft", "known_error": "In our tests of r²SCAN on three strongly magnetic metals, the net moment's fall with pressure was within 12% of the measured one in two of them, but three times too small in YFe₂, and in 29 crystals whose d ln m/d ln V was 1 or more, another meta-GGA found no magnetic order in half, and typically differed by a factor of two in the rest."}, "notes": ["The remaining notes are on the crystal's structure and ground state.", "r²SCAN puts the magnetic metals Cr, Fe and Co too low in energy beside many of their compounds, so one that has been made can seem unstable, most of all where that element is among its competing phases.", "r²SCAN can give a metal moments that are too large, or that the real one lacks, and can choose the wrong order."], "caution": "Some of these results are doubtful; see the notes after them.", "structure": {"cell": {"a": 3.024, "b": 11.696, "c": 3.921}, "sites": [["Fe", "2a", 0, 0, 0], ["Fe", "4i", 0, 0.3359, 0], ["Fe", "4j", 0, 0.1657, 0.5], ["Si", "2c", 0.5, 0, 0.5]], "relaxed_in": "r²SCAN", "starting_structure": "a calculated one from the Alexandria database"}, "values": {"log_moment_slope_with_log_volume": 0.93, "hydrostatic_bulk_modulus_GPa": 150}, "ground_state": {"method": "r²SCAN", "program": "dft", "energy_above_hull_meV_per_atom": 35, "magnetic_order": "ferromagnetic"}, "notes_on_the_results": {"notes": ["With 2% less and more volume (steps of 0.02 in ln V), and the shape and atoms relaxed, in the same magnetic order, the pressure changes by +3.04 and −2.97 GPa, which is a bulk modulus of 150 GPa. Each 1% of volume changes a by 0.81%, b by 0.08% and c by 0.11%.", "The integral of the spin density's size, which is 2.34 μB per atom, changes by −1.96% when squeezed and by +1.75% when stretched, so d ln m/d ln V is 0.93. The net moment changes by −0.262 and +0.227 μB per formula unit.", "In this method a strain lowers the structure's energy, so it is mechanically unstable, and these results are for it with its symmetry kept.", "The remaining notes are on the crystal's structure and ground state.", "Another structure of this formula, one from Alexandria in space group P-3m1, lies 34 meV per atom below the crystal."]}, "run_times": {"this_property": ["r²SCAN relaxation in a fixed cell, 8 runs (6 atoms, 1,512 k-points, spin-polarised): from 12 s (1 step) to 22 s (3 steps) on 16 vCPUs (AMD EPYC), summing to 2.4 min."]}}